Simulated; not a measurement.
{"formula": "Mo2Ir5Pd", "space_group": "Amm2", "property": "plasma frequency and Fermi velocity", "method": {"name": "r²SCAN", "program": "The DFT code and BoltzTraP2 26.3.1", "known_error": "In our tests on 28 metals, its plasma frequencies missed the measured ones by 13% in the median and were mostly too high, most of all in the magnets Fe and FeSn, at 1.7 and 2.6 times the measured."}, "notes": ["BoltzTraP2 interpolated the bands from 812 irreducible k-points. The sums over the Fermi surface are at 300 K, without spin–orbit coupling. The plasma frequency is Drude's, unscreened. All electrons are taken to have one mean free path λ, which isn't calculated. Correlations that make electrons heavier are left out."], "values": {"plasma_frequency_eV": 4.18, "rms_fermi_velocity_1e5_m_per_s": 3.78, "resistivity_times_mean_free_path_1e-16_ohm_m2": 11.9, "lowest_plasma_frequency_eV": 3.56, "highest_plasma_frequency_eV": 4.65, "resistivity_times_mean_free_path_along_best_axis_1e-16_ohm_m2": 10.2, "resistivity_times_mean_free_path_along_worst_axis_1e-16_ohm_m2": 15.4}, "structure": {"cell": {"a": 4.392, "b": 5.521, "c": 9.535}, "sites": [["Mo", "2a", 0, 0, 0], ["Mo", "2b", 0.5, 0, 0.3294], ["Ir", "2a", 0, 0, 0.5006], ["Ir", "4d", 0, 0.2491, 0.2498], ["Ir", "4e", 0.5, 0.2467, 0.5802], ["Pd", "2b", 0.5, 0, 0.833]], "relaxed_in": "r²SCAN", "starting_structure": "a calculated one from the Open Quantum Materials Database"}, "ground_state": {"method": "r²SCAN", "program": "dft", "energy_above_hull_meV_per_atom": 70, "magnetic_order": "none"}, "notes_on_the_results": {"notes": ["The plasma frequency is 4.65 eV along c, 4.26 along b and 3.56 along a, with a root mean square of 4.18. On their own k-mesh, these sums have 0.68 states per eV and atom at the Fermi level.", "The resistivity times λ is 10.2 × 10⁻¹⁶ Ω m² along c, 11.2 along b and 15.4 along a, with a harmonic mean of 11.9."]}, "run_times": {"this_property": ["r²SCAN single point with band energies (8 atoms, 360 k-points, bands at 120 k-points): 30 s on 4 vCPUs (AMD EPYC).", "r²SCAN single point with band energies, 4 runs (8 atoms, 360 k-points): from 9 s (bands at 301 k-points) to 22 s (bands at 812 k-points) on 16 vCPUs (AMD EPYC), summing to 69 s.", "BoltzTraP2, band interpolation and Boltzmann transport, 3 runs (8 atoms, 10 bands): from 6 s (120 irreducible k-points) to 8 s (812 irreducible k-points) on 4 vCPUs (Intel Xeon), summing to 21 s.", "Together these used 22 vCPU-minutes."]}}